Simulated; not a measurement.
{"formula": "TlAuVCl6", "space_group": "P1", "property": "electric field gradients and quadrupole couplings", "method": {"name": "r²SCAN+U+rVV10 (U = 1 eV on V)", "program": "dft", "known_error": "These runs use the DFT code's usual PAW data, as the ground state did."}, "notes": ["The gradients are for atoms at rest. Vzz is the tensor's principal value of largest size. A coupling is the size of eQVzz/h, for the isotope's tabulated quadrupole moment Q (Stone, IAEA, INDC(NDS)-0833, 2021). A site's number counts its element's sites in the structure's order.", "Spin–orbit coupling is left out, which can move the gradients at and beside Tl and Au. In our tests it moved some heavy elements' by next to nothing, and Bi's in Bi₂Se₃ by over half.", "We haven't compared a gradient at Tl with measurement, so the known error doesn't cover it.", "The gradients are those of the magnetic state, whose order, uneven filling of the orbitals or slight distortion can give a site a gradient or an asymmetry that the structure's symmetry forbids. Where it makes a site's atoms differ, the largest is given. An NQR line leaves out the hyperfine field of that order, which would split it.", "The remaining notes are on the crystal's structure and ground state.", "In our tests on five chlorides and bromides, the gap in r²SCAN with a U was up to 1.5 eV too narrow.", "r²SCAN+U+rVV10 can choose the wrong magnetic order, or give one to a crystal that really has none.", "A U can give moments to a compound with one d electron that really has none, as it does the metal SrVO₃, and VO₂, whose ions really pair."], "caution": "Some of these results are doubtful; see the notes after them.", "values": {"sites": {"Tl": {"Vzz_1e21_V_per_m2": 10.9, "asymmetry": 0.55}, "Au": {"Vzz_1e21_V_per_m2": -36.3, "asymmetry": 0.3, "Vzz_axis": "towards a neighbouring Cl", "isotope": "197Au", "quadrupole_coupling_size_MHz": 480, "highest_NQR_line_MHz": 243}, "V": {"Vzz_1e21_V_per_m2": 3.73, "asymmetry": 0.27, "isotope": "51V", "quadrupole_coupling_size_MHz": 4.69, "highest_NQR_line_MHz": 0.997}, "Cl1": {"Vzz_1e21_V_per_m2": 17.0, "asymmetry": 0.88, "isotope": "35Cl", "quadrupole_coupling_size_MHz": 33.6, "highest_NQR_line_MHz": 18.9}, "Cl2": {"Vzz_1e21_V_per_m2": 11.3, "asymmetry": 0.45, "isotope": "35Cl", "quadrupole_coupling_size_MHz": 22.4, "highest_NQR_line_MHz": 11.6}, "Cl3": {"Vzz_1e21_V_per_m2": 9.27, "asymmetry": 0.59, "isotope": "35Cl", "quadrupole_coupling_size_MHz": 18.3, "highest_NQR_line_MHz": 9.66}, "Cl4": {"Vzz_1e21_V_per_m2": 9.94, "asymmetry": 0.19, "isotope": "35Cl", "quadrupole_coupling_size_MHz": 19.6, "highest_NQR_line_MHz": 9.88}, "Cl5": {"Vzz_1e21_V_per_m2": 17.3, "asymmetry": 0.76, "isotope": "35Cl", "quadrupole_coupling_size_MHz": 34.2, "highest_NQR_line_MHz": 18.7}, "Cl6": {"Vzz_1e21_V_per_m2": -11.2, "asymmetry": 0.86, "isotope": "35Cl", "quadrupole_coupling_size_MHz": 22.2, "highest_NQR_line_MHz": 12.4}}}, "structure": {"cell": {"a": 6.495, "b": 6.685, "c": 6.775, "alpha": 122.1, "beta": 99.35, "gamma": 97.19}, "sites": [["Tl", "1a", 0, 0, 0], ["Au", "1a", 0.0928, 0.277, 0.7688], ["V", "1a", 0.655, 0.5592, 0.2996], ["Cl", "1a", 0.306, 0.6216, 0.1235], ["Cl", "1a", 0.4883, 0.1929, 0.2044], ["Cl", "1a", 0.5533, 0.773, 0.6363], ["Cl", "1a", 0.7001, 0.4263, -0.0642], ["Cl", "1a", 0.8622, 0.9644, 0.4019], ["Cl", "1a", 0.9742, 0.5369, 0.4722]], "relaxed_in": "r²SCAN+U+rVV10 (U = 1 eV on V)", "starting_structure": "a calculated one from the Alexandria database"}, "ground_state": {"method": "r²SCAN+U+rVV10", "program": "dft", "energy_above_hull_meV_per_atom": 106, "magnetic_order": "ferromagnetic", "kind_of_order_is_decided_in_this_method": false}, "notes_on_the_results": {"notes": ["By Löwdin's projections in the DFT code, Au's d orbitals hold 9.65 electrons, and dxy + dx²−y² − (dxz + dyz)/2 − dz² is +0.25, with z along the axis of Vzz. These counts move charge from anions to cations, so they compare only between sites with like neighbours, and to about 0.03 electron. A positive imbalance makes Vzz more positive, but uneven p orbitals, which aren't counted, often outweigh it.", "The gradient at Au is less sure than the known error says. Those of linear gold(I) were 11 to 38% too small, and those of square-planar gold(III) up to 1.9 mm/s off, most of all where the measured one is near zero.", "Where the asymmetry is near 1, Vzz's sign and axis say little.", "The remaining notes are on the crystal's structure and ground state.", "The crystal's relaxation moved far from the starting structure.", "The magnetic order is undecided, since the lowest states are too close to rank with confidence.", "The gap depends on the order: in r²SCAN+U+rVV10 and on the same k-points, another state, with opposed spins and no net moment, has a gap that is 0.16 eV wider.", "The electrons with a U may settle in several states, and this is the lowest that a search found in this cell."]}, "run_times": {"this_property": ["r²SCAN+U+rVV10 single point with electric field gradients (9 atoms, 180 k-points, spin-polarised): 5.8 min on 4 vCPUs (Intel Xeon).", "r²SCAN+U+rVV10 single point (9 atoms, 180 k-points, spin-polarised): 67 s on 16 vCPUs (Intel Xeon).", "Together these used 41 vCPU-minutes."]}}